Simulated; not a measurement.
{"material": "amorphous ZrSiO₄", "defect": "Ti in place of Zr", "method": "These results are calculated by density functional theory, in the hybrid HSE06 unless a key names another functional. The film is modelled by 6 periodic cells, with no surface, which were chosen from 8 for a low energy, a wide gap and few dangling bonds. First the learned potential PET-MAD-S 1.6 quenched them from the melt at about 70 K/ps, with springs to keep hot anions from pairing. r²SCAN then aged each by keeping whichever of over 100 local disturbances lowered it, and r²SCAN+rVV10 relaxed it to zero stress. Plain r²SCAN then relaxed its atoms once more. Each site is a random Zr atom of a cell. The film only relaxes about the defect, and isn't melted or annealed with it, so an impurity that was there during growth may be bonded otherwise. Our plane-wave PAW DFT code relaxed each charge at fixed volume and spin, first in r²SCAN (500 eV) from distorted starts and from the neighbouring charges' structures, and then in HSE06 (450 eV) from the best of those, at Γ. Spin–orbit coupling and zero-point motion are left out. Charged cells have Kumagai and Oba's correction, and vertical levels that of Gake et al., both in our own code, with the film's dielectric constants from perturbation theory in r²SCAN, at Γ in one to three of its cells.", "known_error": "In our tests, mostly on vacancies, H and main-group guests in oxides and nitrides, a site's thermodynamic level in HSE06 moved by 0.05 eV in VASP at the same structures (root mean square), by 0.2 in a cell four times as large, and by 0.2 with 60% more starts, which moved a mean of six sites by 0.1. Most hardly moved, and a few by 1 eV or more. Those starts moved HSE06's vertical levels by 0.4 eV, and formation energies in both HSE06 and r²SCAN by 0.2, apart from two sites in Si₃N₄. Where we compared them, HSE06's gaps of such cells lay from about 1.5 eV under measured ones (SiO₂ and AlN) to about 1 over (Nb₂O₅), so whether a level near an edge is in a real film's gap isn't settled.", "check_against_measurements": "In HSE06, eleven vertical levels in amorphous oxides were 0.9 eV from measured absorption, photoemission and detrapping energies (root mean square), which misses our bar of 0.6, though an absorption also has the attraction that these leave out. The error in a change was 1.2 eV, against 2.1 for predicting none. HSE06's thermodynamic levels in two silicate glasses failed against redox potentials in melts: under 80% of pairs were in order, and changes were worse than predicting none. A melt compensates each charge and these cells don't, and the errors follow the defect's charge, by about 1 eV for each unit.", "definitions": "A level is the Fermi level at which two relaxed charges are equal in energy, whatever barrier lies between them. A vertical level keeps the atoms of its first charge, and has no attraction between electron and hole. Each method's edges are its own highest filled and lowest empty levels of the same cell with nothing added. They can be tail states, and they and the film's own traps can lie on the miscoordinated atoms that a fast quench leaves. U is the level at which a charge gains an electron less that at which it loses one. It is given only at sites where every carrier is on or beside the defect, and the spin on the Ti changes in both steps with no bond between anions made or broken, so its mean needn't be the difference of the mean levels. A carrier counts as spread if under about half of it lies in a sphere of 15 atoms' volume. So small a cell can't hold a shallow, hydrogen-like state. A state with no unpaired electron is spin-restricted. Each method has its own state of each charge, which is the lowest that it found, except that one with a spread carrier has to be 0.7 eV lower to count, and one with a carrier trapped elsewhere 0.5 eV. Charges that weren't tried can be lower, as the film itself can trap further carriers. A bond is any contact within 0.45 Å of the covalent radii's sum that no third atom bridges at over 80°. Formation energies have the Fermi level at the method's own valence edge, and exchange atoms with ω-Ti and ω-Zr. They leave out what the glass itself gained, where undoing the defect shows a gain. If the Ti held all the change, its formal valence would be the charge plus 4. An atom's spin or share is that in its Voronoi cell.", "charges_tried": ["+1", "0", "−1", "−2"], "site": "3 of 6", "place_angstrom": [2.25, 1.83, 9.44], "bonds_of_the_Zr_that_was_there_in_r2scan": "O at 2.00, O at 2.03, O at 2.10, O at 2.12, O at 2.22, O at 2.29, O at 2.45 Å", "the_host_cells_atoms_by_number_of_bonds_in_r2scan": {"O": {"2": 35, "3": 36, "4": 1}, "Si": {"4": 18}, "Zr": {"5": 2, "6": 12, "7": 4}}, "structure_before_relaxing_made_from_the_r2scan_host": {"lattice_angstrom": [[10.848, -0.002, -0.094], [0.002, 11.508, -0.171], [-0.094, -0.176, 11.243]], "positions_angstrom": {"O1": [0.78, 3.13, 5.16], "O2": [8.02, 4.83, 6.69], "O3": [3.99, 6.51, 6.01], "O4": [7.89, 0.67, 5.81], "O5": [2.69, 11.34, 8.39], "O6": [3.62, 6.67, 0.74], "O7": [9.21, 7.22, 9.17], "O8": [5.0, 9.96, 8.96], "O9": [8.06, 8.43, 2.76], "O10": [6.27, 6.5, 0.48], "O11": [8.39, 2.78, 8.98], "O12": [2.01, 3.77, 9.98], "O13": [9.93, 1.72, 6.6], "O14": [1.41, 6.09, 8.55], "O15": [4.26, 0.64, 5.85], "O16": [6.31, 8.15, 7.55], "O17": [3.59, 4.4, 3.79], "O18": [5.92, 10.49, 6.37], "O19": [2.33, 8.51, 7.72], "O20": [8.98, 3.4, 0.19], "O21": [10.34, 4.21, 2.33], "O22": [10.35, 4.62, 9.74], "O23": [9.97, 0.84, 4.06], "O24": [1.38, 7.99, 1.55], "O25": [10.65, 4.18, 7.25], "O26": [-0.04, 9.41, 8.21], "O27": [10.43, 7.43, 3.07], "O28": [1.72, 0.41, 10.93], "O29": [10.73, 1.99, 9.95], "O30": [5.35, 2.07, 4.16], "O31": [4.7, 7.31, 9.29], "O32": [9.02, 5.8, 1.0], "O33": [6.46, 0.85, 8.43], "O34": [1.26, 10.71, 3.89], "O35": [2.81, 1.86, 3.83], "O36": [6.04, 3.16, 10.44], "O37": [8.55, 5.71, 4.28], "O38": [10.49, 9.04, 5.04], "O39": [7.59, 8.79, 5.36], "O40": [4.85, 2.76, 1.59], "O41": [5.09, 6.25, 2.82], "O42": [9.86, 6.91, 6.44], "O43": [4.05, 2.05, 8.38], "O44": [5.1, 8.67, 1.5], "O45": [7.59, 5.12, 9.41], "O46": [1.25, 6.22, -0.11], "O47": [9.02, -0.09, 9.77], "O48": [3.81, 4.74, 8.21], "O49": [2.45, 8.43, 10.49], "O50": [1.62, 5.68, 3.09], "O51": [8.16, 10.02, 7.68], "O52": [7.44, 3.96, 2.23], "O53": [3.29, 8.52, 3.32], "O54": [0.8, 0.64, 2.0], "O55": [7.84, 10.41, 0.95], "O56": [4.06, 1.56, -0.35], "O57": [8.59, 3.05, 4.76], "O58": [6.32, 4.44, 4.81], "O59": [9.15, 1.08, 1.29], "O60": [1.45, 2.14, 7.64], "O61": [3.57, 10.86, 1.86], "O62": [10.12, 10.1, 2.32], "O63": [6.59, 1.1, 0.5], "O64": [7.26, 12.07, 2.9], "O65": [7.05, 8.5, 10.0], "O66": [6.07, 3.52, 7.81], "O67": [5.33, 10.14, 3.67], "O68": [1.95, 2.95, 1.56], "O69": [1.73, 7.52, 5.07], "O70": [9.23, 8.39, 0.35], "O71": [3.9, 3.2, 6.08], "O72": [0.03, 9.95, 10.64], "Si73": [4.3, 9.6, 2.57], "Si74": [7.0, 9.33, 6.71], "Si75": [9.64, 3.15, 10.04], "Si76": [2.3, 7.48, 0.33], "Si77": [6.91, 3.65, 9.17], "Si78": [5.07, 7.05, 1.38], "Si79": [0.38, 2.84, 6.69], "Si80": [5.72, 8.52, 9.04], "Si81": [8.79, 9.31, 1.65], "Si82": [0.07, 11.42, 3.08], "Si83": [4.45, 3.42, 7.59], "Si84": [8.87, 4.24, 1.58], "Si85": [7.67, 0.48, 1.53], "Si86": [1.13, 5.06, 9.76], "Si87": [9.09, 1.59, 5.17], "Si88": [3.94, 2.0, 4.99], "Si89": [7.89, 4.5, 5.12], "Si90": [5.47, 2.21, 0.18], "Zr91": [10.52, 0.35, 11.28], "Zr92": [8.9, 7.65, 4.44], "Zr93": [1.15, 8.77, 3.56], "Zr94": [3.38, 6.45, 4.18], "Zr95": [7.85, 6.7, 10.78], "Zr96": [9.21, 9.27, 9.5], "Zr97": [0.13, 6.18, 1.83], "Zr98": [3.42, 6.66, 7.9], "Zr99": [1.64, 3.61, 3.38], "Zr100": [9.36, 5.58, 7.84], "Zr101": [8.28, 0.62, 8.04], "Zr102": [1.72, 9.8, 9.26], "Zr103": [4.66, 0.03, 7.9], "Zr104": [5.54, 4.06, 3.07], "Zr105": [2.9, 1.21, 1.49], "Zr106": [0.54, 8.17, 6.65], "Zr107": [6.13, 11.68, 4.51], "Ti108": [2.25, 1.83, 9.44]}}, "gap_in_hse06_ev": 5.61, "gap_in_r2scan_ev": 4.39, "levels": [{"charges": "+1/0", "above_valence_edge_in_hse06_ev": 0.36, "below_conduction_edge_in_hse06_ev": 5.24, "above_valence_edge_in_r2scan_ev": 0.01, "notes_on_hse06": ["Here the spin changes on the atoms beside the Ti, and hardly on the Ti itself."]}, {"charges": "0/−1", "above_valence_edge_in_hse06_ev": 4.12, "below_conduction_edge_in_hse06_ev": 1.49, "above_valence_edge_in_r2scan_ev": 3.58}, {"charges": "−1/−2", "above_valence_edge_in_hse06_ev": 5.44, "below_conduction_edge_in_hse06_ev": 0.16, "above_valence_edge_in_r2scan_ev": 4.86, "notes_on_hse06": ["Here a carrier lies mainly on the film's atoms beyond the defect's first neighbours at charge −2, in a trap that the film has anyway or that the defect made."]}], "vertical_levels": [{"from_charge": "+1", "to_charge": "0", "above_valence_edge_in_hse06_ev": 2.0, "below_conduction_edge_in_hse06_ev": 3.61}, {"from_charge": "0", "to_charge": "−1", "above_valence_edge_in_hse06_ev": 5.31, "below_conduction_edge_in_hse06_ev": 0.3}, {"from_charge": "−1", "to_charge": "0", "above_valence_edge_in_hse06_ev": 2.89, "below_conduction_edge_in_hse06_ev": 2.72}], "states_in_hse06": [{"charge": "+1", "unpaired_electrons": 1, "carriers": "on or beside the defect", "lowest_of_the_charges_tried_at_fermi_levels": "below 0.36 eV", "formation_energy_in_r2scan_ev": 1.56, "correction_included_in_hse06_ev": 0.09, "bonds_of_the_added_Ti": "O at 1.86, O at 1.88, O at 1.94, O at 1.98, O at 2.02, O at 2.11 Å", "atoms_with_most_spin": [{"atom": "O60", "spin": 0.78, "from_the_added_atom_angstrom": 2.1, "bonds": "Si at 1.68, Ti at 2.11 Å"}], "other_minima": [{"uncorrected_energy_over_this_in_hse06_ev": -0.35, "unpaired_electrons": 1, "carriers": "some trapped elsewhere in the film"}, {"uncorrected_energy_over_this_in_hse06_ev": 0.08, "unpaired_electrons": 1}], "unpaired_electrons_tried_in_either_method": [1], "starts": {"HSE06": 4, "r²SCAN": 10}, "largest_force_ev_per_angstrom": 0.044, "relaxed_positions_of_atoms_that_moved_over_0.15_angstrom": {"O1": [0.89, 3.0, 5.24], "O3": [3.85, 6.44, 6.03], "O8": [4.92, 9.86, 8.83], "O12": [1.94, 3.43, 9.89], "O14": [1.4, 5.9, 8.61], "O24": [1.4, 7.87, 1.43], "O28": [1.74, 0.68, 10.95], "O29": [10.5, 1.89, 9.94], "O31": [4.74, 7.23, 9.15], "O38": [10.44, 9.03, 4.88], "O46": [1.39, 5.94, -0.08], "O49": [2.38, 8.18, 10.3], "O55": [7.68, 10.44, 1.04], "O60": [1.44, 2.12, 7.83], "O69": [1.74, 7.61, 4.96], "O70": [9.18, 8.54, 0.22], "O72": [0.15, 9.99, 10.49], "Si76": [2.33, 7.32, 0.24], "Si80": [5.73, 8.46, 8.9], "Si86": [1.15, 4.83, 9.77], "Zr93": [1.14, 8.77, 3.41], "Zr102": [1.75, 9.68, 9.15], "Zr106": [0.52, 8.24, 6.49], "Ti108": [2.52, 1.67, 9.58]}}, {"charge": "0", "unpaired_electrons": 0, "lowest_of_the_charges_tried_at_fermi_levels": "above 0.36 eV and below 4.12 eV", "formation_energy_in_r2scan_ev": 1.58, "bonds_of_the_added_Ti": "O at 1.84, O at 1.88, O at 1.92, O at 1.94, O at 2.10, O at 2.22 Å", "unpaired_electrons_tried_in_either_method": [0], "starts": {"HSE06": 2, "r²SCAN": 8}, "largest_force_ev_per_angstrom": 0.025, "relaxed_positions_of_atoms_that_moved_over_0.15_angstrom": {"O1": [0.87, 3.03, 5.31], "O3": [3.83, 6.44, 6.03], "O8": [5.02, 9.86, 8.82], "O9": [8.06, 8.36, 2.62], "O12": [1.94, 3.46, 9.94], "O14": [1.39, 5.91, 8.63], "O16": [6.4, 8.12, 7.39], "O24": [1.41, 7.87, 1.45], "O25": [10.7, 4.03, 7.38], "O28": [1.68, 0.7, 10.86], "O29": [10.45, 1.9, 9.9], "O31": [4.76, 7.23, 9.12], "O38": [10.44, 9.03, 4.87], "O39": [7.66, 8.85, 5.24], "O42": [10.0, 6.86, 6.41], "O46": [1.37, 5.95, -0.06], "O47": [8.93, -0.22, 9.78], "O49": [2.39, 8.18, 10.31], "O55": [7.65, 10.43, 1.04], "O60": [1.43, 1.93, 7.8], "O61": [3.5, 10.91, 1.74], "O65": [7.09, 8.45, 9.85], "O67": [5.27, 10.27, 3.56], "O68": [1.91, 3.01, 1.71], "O69": [1.74, 7.63, 4.95], "O70": [9.17, 8.54, 0.22], "O72": [0.14, 9.97, 10.48], "Si75": [9.48, 3.13, 10.07], "Si76": [2.33, 7.32, 0.25], "Si79": [0.42, 2.7, 6.81], "Si80": [5.77, 8.44, 8.88], "Si86": [1.13, 4.83, 9.79], "Zr93": [1.13, 8.79, 3.4], "Zr99": [1.71, 3.6, 3.53], "Zr102": [1.75, 9.68, 9.15], "Zr106": [0.52, 8.24, 6.49], "Ti108": [2.36, 1.72, 9.38]}}, {"charge": "−1", "unpaired_electrons": 1, "carriers": "on or beside the defect", "lowest_of_the_charges_tried_at_fermi_levels": "above 4.12 eV and below 5.44 eV", "formation_energy_in_r2scan_ev": 5.15, "correction_included_in_hse06_ev": 0.25, "bonds_of_the_added_Ti": "O at 1.90, O at 2.00, O at 2.04, O at 2.07, O at 2.19, O at 2.38, O at 2.64 Å", "atoms_with_most_spin": [{"atom": "Ti108", "spin": 0.88}], "unpaired_electrons_tried_in_either_method": [1], "starts": {"HSE06": 2, "r²SCAN": 8}, "largest_force_ev_per_angstrom": 0.031, "relaxed_positions_of_atoms_that_moved_over_0.15_angstrom": {"O12": [1.94, 3.57, 10.0], "O29": [10.58, 1.92, 9.92], "O55": [7.67, 10.41, 1.07], "Si86": [1.15, 4.9, 9.8], "Zr105": [2.82, 1.19, 1.34], "Ti108": [2.27, 1.72, 9.32]}}, {"charge": "−2", "unpaired_electrons": 2, "carriers": "some trapped elsewhere in the film", "lowest_of_the_charges_tried_at_fermi_levels": "above 5.44 eV", "formation_energy_in_r2scan_ev": 10.01, "correction_included_in_hse06_ev": 0.73, "bonds_of_the_added_Ti": "O at 1.90, O at 2.00, O at 2.04, O at 2.12, O at 2.16, O at 2.43, O at 2.55 Å", "atoms_with_most_spin": [{"atom": "Ti108", "spin": 0.89}, {"atom": "Zr96", "spin": 0.49, "from_the_added_atom_angstrom": 5.5, "bonds": "O at 2.10, O at 2.15, O at 2.16, O at 2.23, O at 2.29, O at 2.33, O at 2.37 Å"}, {"atom": "Zr91", "spin": 0.15, "from_the_added_atom_angstrom": 3.6, "bonds": "O at 2.01, O at 2.03, O at 2.07, O at 2.08, O at 2.16, O at 2.17 Å"}], "other_minima": [{"uncorrected_energy_over_this_in_hse06_ev": 0.58, "unpaired_electrons": 0, "carriers": "on or beside the defect"}], "unpaired_electrons_tried_in_either_method": [0, 2], "starts": {"HSE06": 2, "r²SCAN": 15}, "largest_force_ev_per_angstrom": 0.031, "relaxed_positions_of_atoms_that_moved_over_0.15_angstrom": {"O3": [3.84, 6.46, 6.06], "O12": [1.97, 3.57, 9.99], "O14": [1.44, 5.95, 8.63], "O26": [0.01, 9.54, 8.09], "O28": [1.69, 0.32, 10.78], "O35": [2.74, 1.9, 4.08], "O40": [4.99, 3.06, 1.52], "O46": [1.32, 6.08, -0.06], "O47": [9.07, -0.07, 9.59], "O48": [3.88, 4.73, 8.36], "O49": [2.41, 8.3, 10.38], "O54": [0.71, 0.57, 1.88], "O55": [7.57, 10.37, 1.14], "O59": [9.06, 0.94, 1.2], "O64": [7.23, 12.23, 2.93], "O67": [5.26, 10.29, 3.58], "O68": [2.01, 2.85, 1.69], "O72": [0.12, 9.84, 10.54], "Si86": [1.16, 4.89, 9.81], "Si88": [3.95, 2.11, 5.1], "Zr91": [10.41, 0.21, 11.15], "Zr105": [2.72, 1.07, 1.24], "Ti108": [2.23, 1.72, 9.29]}}]}